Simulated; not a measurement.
{"formula": "Bi2Se3", "space_group": "R-3m", "property": "sound speeds, the Debye temperature, and rough estimates of the thermal conductivity", "method": {"name": "Christoffel's equation for sound, starting from the crystal as relaxed in r²SCAN+rVV10", "program": "dft", "run_in": "r²SCAN+rVV10", "by_quantity": ["Debye temperature, longitudinal speed of sound, transverse speed of sound: r²SCAN+rVV10, from the elastic constants"], "in_general": "The elastic constants, from strained cells in the ground state's own method, give the speeds and the Debye temperature. Cahill's model gives the conductivity of a glass, and Slack's formula a rough one for the crystal, with no scattering calculated and the anharmonicity guessed from Poisson's ratio. In our test on 51 measured crystals, with r²SCAN's elastic constants, Slack's was typically off by a factor of 2.6, either way. The ground state's own program gives the stresses. Our own scripts fit the elastic constants to them, and apply the published formulas."}, "values": {"longitudinal_sound_speed_of_a_polycrystal_in_km/s": 2.85, "shear_sound_speed_of_a_polycrystal_in_km/s": 1.65, "Debye_mean_of_the_sound_speeds_in_km/s": 1.76, "highest_sound_speed_in_any_direction_in_km/s": 3.47, "lowest_sound_speed_in_any_direction_in_km/s": 1.32, "acoustic_impedance_of_a_polycrystal_in_MRayl": 21.3, "Debye_temperature_from_the_elastic_constants_in_K": 171, "least_lattice_thermal_conductivity_at_300_K_by_Cahill's_model_in_W/(m_K)": 0.35, "lattice_thermal_conductivity_at_300_K_by_Slack's_formula_in_W/(m_K)": 3.3}, "structure": {"cell": {"a": 4.144, "c": 29.347}, "sites": [["Bi", "6c", 0, 0, 0.3992], ["Se", "3a", 0, 0, 0], ["Se", "6c", 0, 0, 0.2145]], "relaxed_in": "r²SCAN+rVV10", "starting_structure": "a measured one from the Crystallography Open Database"}, "notes_on_the_results": {"notes": ["Sound, from the elastic constants by the DFT code's r²SCAN+rVV10: in a polycrystal 2.85 km/s lengthwise and 1.65 in shear, from a bulk modulus of 33.5 GPa, a shear modulus of 20.4 GPa and a density of 7.48 g/cm³. Its acoustic impedance is 21.3 MRayl.", "The three waves' speeds in km/s are 3.38, 2.18 and 1.32 along a; 2.17, 1.56 and 1.56 along c. Over all directions they range from 1.32 to 3.47.", "Debye temperature: 171 K, from a mean speed of 1.76 km/s, which is over the single crystal's directions and weights the slowest waves most.", "Cahill's model gives 0.35 W/(m K) at 300 K for the conductivity that its lattice would have as a glass, which is roughly the least that it could have.", "Slack's formula gives 3.3 W/(m K) at 300 K, for 5 atoms in the primitive cell and a Grüneisen parameter of 1.49, which is only guessed from Poisson's ratio, 0.25. No scattering of phonons was calculated."]}, "run_times": {"this_calculation": ["r²SCAN+rVV10 relaxation in a fixed cell for the elastic constants, 5 runs (5 atoms, 432 k-points): from 12 s (3 steps) to 89 s (4 steps) on 16 vCPUs (Intel Xeon), summing to 5.2 min.", "r²SCAN+rVV10 single point for the elastic constants (5 atoms, 432 k-points): 10 s on 4 vCPUs (Intel Xeon).", "Together these used 84 vCPU-minutes."]}}